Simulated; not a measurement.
{"formula": "EuBi3V4O16", "space_group": "P-4m2", "property": "Mössbauer parameters", "of": {"nucleus": "151Eu"}, "method": {"name": "r²SCAN", "program": "dft", "known_error": "In our tests its isomer shifts missed 26 measured ones by 1.3 mm/s on average, of a range of 14."}, "notes": ["The parameters are for atoms at rest. Velocities are for the γ ray of 21.54 keV. The coupling is eQVzz, for the ground level's tabulated quadrupole moment Q of +903 mb (Stone, IAEA, INDC(NDS)-0833, 2021).", "The isomer shift is against EuF₃, from the density at the nucleus by a straight line that is fitted to the measured shifts of 26 sites. It spreads the shifts of Eu(II) about half as widely again as they are measured. For Eu(III) it has held only in oxides and a fluoride. Beside Cl and Br, r²SCAN left that ion partly divalent, and its shift 4 mm/s too low. We haven't compared this nucleus's calculated couplings with measured ones.", "Spin–orbit coupling is left out, which can move the gradients at and beside Eu and Bi. In our tests it moved some heavy elements' by next to nothing, and Bi's in Bi₂Se₃ by over half.", "The gradients are those of the magnetic state, whose order, uneven filling of the orbitals or slight distortion can give a site a gradient or an asymmetry that the structure's symmetry forbids.", "The line was fitted to shifts from −13.6 to +0.8 mm/s, so one outside that range may be further off.", "The remaining notes are on the crystal's structure and ground state.", "r²SCAN puts Eu's filled 4f levels too high, which narrows the gap of a compound of divalent Eu or closes it, and its volume can be 5% too small. It also binds trivalent Eu too weakly, by about 0.6 eV for each Eu atom beyond its usual error, in our test against measurement.", "The ground state's two gaps alone don't show whether spin–orbit coupling has inverted the bands.", "Beside the open 4f shell of trivalent Ce, Eu or Yb, the gap in r²SCAN usually opens at the 4f levels, and was 4 to 8 times too narrow in our tests on five oxides.", "r²SCAN can choose the wrong magnetic order, or give one to a crystal that really has none."], "caution": "The crystal's structure or ground state is in some doubt; see the notes after the results.", "structure": {"cell": {"a": 7.287, "c": 6.426}, "sites": [["Eu", "1a", 0, 0, 0], ["Bi", "1c", 0.5, 0.5, 0.5], ["Bi", "2g", 0, 0.5, 0.2526], ["V", "1b", 0.5, 0.5, 0], ["V", "1d", 0, 0, 0.5], ["V", "2g", 0, 0.5, 0.7544], ["O", "4j", 0.1801, 0, 0.6705], ["O", "4j", 0.3179, 0, 0.0768], ["O", "4k", 0.1812, 0.5, 0.5846], ["O", "4k", 0.3186, 0.5, 0.1695]], "relaxed_in": "r²SCAN", "starting_structure": "a guess, made by putting other elements into another crystal's structure, and relaxing or resizing it with learned potentials"}, "values": {"sites": {"Eu": {"isomer_shift_mm_per_s": 1.2, "quadrupole_coupling_mm_per_s": null}}}, "ground_state": {"method": "r²SCAN", "program": "dft", "energy_above_hull_meV_per_atom": 5, "magnetic_order": "ferromagnetic", "kind_of_order_is_decided_in_this_method": false}, "notes_on_the_results": {"notes": ["At Eu the calculation gives a quadrupole coupling eQVzz of +31.76 mm/s, from Vzz = +25.3 at right angles to c (towards a neighbouring O) and η = 0.45, with Vzz in 10²¹ V/m².", "No quadrupole coupling is given as a value, since the f shell isn't half full, and this calculation can't be relied on for which of its orbitals are filled.", "No hyperfine field is given, since in our tests at Eu and Gd its contact part was 3 to 8 times the whole measured field.", "The remaining notes are on the crystal's structure and ground state.", "Its Eu has a moment of about 6 μB, which marks it as trivalent, or nearly so. The real trivalent ion has no moment in its ground state, since its orbital moment, which is left out here, cancels its spin. r²SCAN also puts its one empty majority-spin 4f level at or just above the Fermi level, which closes any real gap or makes it far too narrow.", "The magnetic order is undecided, since the lowest states are too close to rank with confidence.", "A distortion to a lower symmetry shifts atoms by up to 0.04 Å, which is averaged out in the structure that is given."]}, "run_times": {"this_property": ["r²SCAN single point with electric field gradients (24 atoms, 120 k-points, spin-polarised): 43 s on 16 vCPUs (AMD EPYC)."]}}